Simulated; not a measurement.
{"material": "amorphous La₄₆Hf₄₀Sc₁₄ oxide", "nominal_atomic_percent": {"Hf": 14.81, "La": 17.04, "O": 62.96, "Sc": 5.19}, "how_its_cells_were_made": "The learned potential PET-MAD-S 1.6 cooled 6 melts of about 99 atoms (starting temperature 4200 to 4500 K) at 93 to 290 K/ps, with its pressure corrected to DFT's, to 45% of their starting temperature, and then to 300 K in a few ps. VASP, in r²SCAN+rVV10 without spin, then relaxed each glass's atoms and volume at 0 K. Springs kept the hot anions from pairing. So fast a quench leaves more disorder than a real glass has, and the composition may really crystallise or unmix.", "cell": "Number 2 of 6. One cell's values scatter about the glass's.", "atoms_in_the_cell": {"Hf": 15, "La": 17, "O": 63, "Sc": 5}, "structure": {"method": "A learned potential's quench, last relaxed in r²SCAN+rVV10 by our DFT code.", "cubic_cell_side_angstrom": 11.461, "positions_angstrom": {"Hf": [[1.12, 0.47, 9.64], [6.63, 9.12, 11.36], [4.56, 5.54, 5.35], [2.85, 8.32, 5.83], [1.46, 11.34, 6.52], [4.66, 11.16, 5.23], [3.33, 5.55, 10.99], [3.16, 2.33, 3.95], [10.13, 4.28, 3.97], [3.83, 1.88, 0.42], [6.81, 1.3, 7.25], [0.21, 4.71, 10.18], [9.5, 7.08, 9.66], [7.6, 9.62, 5.12], [7.93, 6.63, 2.48]], "La": [[3.9, 3.02, 8.3], [9.16, 10.41, 8.56], [8.43, 4.09, 7.44], [1.35, 10.35, 3.34], [6.18, 7.07, 8.49], [0.41, 4.79, 6.77], [6.8, 3.41, 3.48], [3.15, 8.9, 11.45], [10.57, 8.03, 5.53], [9.95, 9.67, 1.3], [6.56, 11.43, 2.3], [0.76, 8.51, 8.84], [0.43, 6.66, 2.19], [4.54, 10.82, 8.73], [0.51, 2.18, 1.64], [9.55, 1.04, 5.11], [4.63, 8.04, 2.84]], "O": [[6.8, 7.9, 1.44], [11.17, 8.77, 3.29], [3.17, 4.61, 6.61], [4.51, 5.39, 9.27], [2.28, 10.36, 9.84], [2.94, 1.43, 2.2], [5.17, 1.16, 3.95], [2.15, 8.52, 1.97], [8.37, 7.93, 4.19], [1.12, 9.41, 5.72], [6.37, 2.8, 8.56], [6.82, 0.12, 9.14], [5.89, 9.88, 4.01], [9.61, 7.21, 1.74], [11.28, 6.23, 8.88], [3.48, 9.61, 4.34], [7.41, 2.44, 5.71], [1.52, 7.1, 6.92], [2.83, 0.75, 5.13], [10.65, 3.64, 8.58], [8.07, 5.86, 8.92], [2.58, 7.23, 9.79], [3.27, 6.87, 4.46], [9.05, 2.58, 3.25], [6.45, 10.92, 6.34], [0.24, 0.42, 5.12], [1.99, 1.3, 8.03], [7.92, 8.4, 9.95], [7.6, 4.85, 1.57], [5.06, 9.97, 1.01], [9.95, 5.57, 10.99], [10.91, 3.06, 11.16], [3.36, 10.13, 6.85], [5.2, 8.89, 9.9], [4.76, 1.17, 6.99], [8.38, 10.91, 3.65], [6.27, 5.29, 6.48], [9.39, 5.95, 6.35], [9.22, 10.23, 6.17], [8.36, 5.16, 4.03], [3.82, 3.76, 0.25], [10.71, 4.38, 2.05], [8.29, 2.72, 10.77], [10.41, 3.33, 5.7], [5.83, 1.75, 0.88], [11.4, 11.4, 1.82], [10.73, 8.56, 10.71], [1.98, 4.49, 9.11], [4.48, 1.35, 10.03], [4.47, 3.88, 4.19], [10.62, 0.39, 10.11], [11.38, 5.86, 4.42], [1.38, 3.08, 3.72], [8.87, 1.38, 7.84], [6.01, 6.36, 3.96], [1.91, 1.54, 11.14], [0.25, 10.75, 8.03], [4.14, 6.85, 0.71], [10.02, 8.32, 8.04], [1.41, 5.44, 0.23], [4.24, 7.22, 6.91], [7.85, 10.56, 0.46], [7.11, 8.16, 6.55]], "Sc": [[2.97, 6.11, 8.11], [7.6, 6.51, 5.51], [9.81, 2.14, 9.65], [6.59, 1.74, 10.35], [9.19, 4.1, 0.61]]}}, "density": {"method": "The volume that VASP's r²SCAN+rVV10 gave after the learned potential's quench.", "known_error": "It was 4% from the measured density (root mean square) in 45 oxide glasses and dense films.", "g_per_cm3": 6.92}, "thermal_conductivity": {"method": "Calculated by the harmonic theory of Allen and Feldman, in r²SCAN+rVV10 without spin, by our plane-wave PAW DFT code. That relaxed the cell's atoms again at its volume, to 0.003 eV/Å, and found its force constants by perturbation theory, at 500 eV and Γ. They were interpolated to 4×4×4 wavevectors, with the long-ranged forces of the Born charges. A mode's diffusivity sums its couplings to the others by the heat flux, and we gave that sum's delta function a Gaussian's standard deviation of 0.96 meV, which is four spacings of the lower half of the modes. The modes have Bose–Einstein statistics, and the structure is frozen at every temperature. Anharmonicity, the long free paths of sound waves, any electrons' heat and a film's interfaces are left out.", "known_error": "It usually reads low, and it failed its check on films. For about 55 bulk oxide glasses at room temperature, it gave a median 0.8 of the measured value, and 0.65 to 1.1 for eight in ten. About a quarter of those were measured as diffusivities, which we multiplied by our own heat capacities. For 19 oxide and nitride films the median was 0.8 too, but that range was 0.5 to 1.6, and it predicted the changes between one laboratory's films no better than assuming none. In–Zn and In–Ga–Zn oxides read 0.45 to 0.75, and no oxide of Hf or Zr could be checked. Other temperatures are nearly unchecked, and the cold values can be much lower still, as Si₃N₄'s was at 100 K.", "cautions": ["Some of these results are doubtful; see the notes after them."], "at_300_k_w_per_m_k": 0.714, "along_x_y_and_z_at_300_k_w_per_m_k": [0.721, 0.738, 0.684], "by_temperature_w_per_m_k": {"100 K": 0.376, "150 K": 0.508, "200 K": 0.603, "250 K": 0.669, "300 K": 0.714, "400 K": 0.769, "500 K": 0.798, "600 K": 0.815}, "notes_on_the_results": {"cautions": ["In this cell, some interpolated modes away from Γ are imaginary, and are left out."]}}, "dielectric_response": {"method": "Perturbation theory in r²SCAN+rVV10 by our DFT code, on a shifted 2×2×2 mesh, with the ions' part from the harmonic modes at Γ. One soft mode can dominate that part in a cell.", "known_error": "These weren't themselves checked against measurements. In 356 oxide cells both constants were a median 2% above those of a method in VASP, whose static constant erred by about 25% against measured oxides. That one was 1.6 to 1.8 times too high for five of nine films with much La or Zr, and only 0.4 to 0.6 of the four highest measured constants, those of Nb₂O₅, SrTa₂O₆, LaLuO₃ and a bismuth borate.", "electronic_dielectric_constant": 4.09, "static_dielectric_constant": 20.1, "mean_born_charges_e": {"Hf": 4.65, "La": 4.14, "O": -2.51, "Sc": 3.54}}, "notes_on_the_results": {"remarks": ["1 of the 6 melts showed Bragg peaks at first, and ended amorphous only when cooled again, faster."]}, "run_times": ["r²SCAN+rVV10 relaxation, perturbation theory with a field and Allen–Feldman sums in our DFT code (100 atoms): 781 s on 16 vCPUs (AMD EPYC)."]}